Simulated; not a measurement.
{"formula": "CdI2", "space_group": "P3m1", "property": "band gap", "method": {"name": "HSE06, without phonons or spin–orbit coupling, but for the values that name the coupling", "program": "dft", "known_error": "In our tests on 31 oxides and halides of Zn, Cd, Ga, In, Ge, Sn or Sb, HSE06's gap was nearly always narrower than the measured one, by 0.55 eV on average."}, "notes": ["HSE06's band edges were sought on its k-mesh, at points where the ground state's bands lie at or near their edges, and where its own levels pointed to a narrower gap. So a place that symmetry doesn't fix is usually taken from those bands, and is only rough.", "The change that spin–orbit coupling makes to the gap is from HSE06 made self-consistent with it.", "Coordinates of k are in the reciprocal axes of the conventional cell."], "values": {"band_gap_eV": 3.23, "gap_type": "indirect", "valence_top_at": "near k = (0, 0.12, 0.42)", "conduction_bottom_at": "M", "least_direct_gap_eV": 3.39, "least_direct_gap_at": "M", "band_gap_with_spin_orbit_eV": 2.89, "least_direct_gap_with_spin_orbit_eV": 3.14}, "measured": ["Measured on CdI2 (phase not stated): band gap 3.5 eV.", "Measured on CdI2 (phase not stated): band gap 3.1 eV (bulk).", "Measured on CdI2 (P63mc): band gap 3.2 eV (an indirect gap, at an unstated temperature, by optical absorption, on a single crystal).", "Measured on CdI2 (P63mc): smallest direct gap 3.8 eV (at an unstated temperature, by optical reflectivity, on a single crystal)."], "structure": {"cell": {"a": 4.246, "c": 27.578}, "sites": [["Cd", "1a", 0, 0, 0], ["Cd", "1a", 0, 0, 0.25], ["Cd", "1a", 0, 0, 0.5001], ["Cd", "1b", "1/3", "2/3", 0.75], ["I", "1a", 0, 0, 0.6877], ["I", "1b", "1/3", "2/3", 0.1877], ["I", "1b", "1/3", "2/3", 0.4377], ["I", "1b", "1/3", "2/3", 0.9376], ["I", "1c", "2/3", "1/3", 0.0624], ["I", "1c", "2/3", "1/3", 0.3124], ["I", "1c", "2/3", "1/3", 0.5624], ["I", "1c", "2/3", "1/3", 0.8124]], "relaxed_in": "r²SCAN+rVV10", "starting_structure": "a calculated one from the Materials Project"}, "ground_state": {"method": "r²SCAN+rVV10", "program": "dft", "energy_above_hull_meV_per_atom": 0, "band_gap_eV": 2.69, "band_gap_with_spin_orbit_eV": 2.39, "magnetic_order": "none"}, "run_times": {"this_property": ["HSE06 single point with band energies, 2 runs (12 atoms): 77 s (16 k-points, bands at 2 k-points) and 1.9 min (27 k-points, bands at 5 k-points) on 16 vCPUs (Intel Xeon).", "HSE06+SOC single point with band energies (12 atoms, 16 k-points, bands at 2 k-points): 9.2 min on 32 vCPUs (Intel Xeon).", "Together these used 5.8 vCPU-hours."]}}